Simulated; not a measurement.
{"material": "amorphous As₁₀Se₇₆S₁₄", "nominal_atomic_percent": {"As": 10.0, "S": 14.0, "Se": 76.0}, "how_its_cells_were_made": "A learned potential (a NEP) cooled 6 melts of about 100 atoms (starting temperature 1200 K) at 0.7 K/ps, under 0.3 GPa, and another, PET-MAD, annealed them. VASP, in r²SCAN+rVV10 without spin, then relaxed each glass's atoms and volume at 0 K. The melts were cooled under a load, which was chosen to bring six trial glasses near their measured densities. So fast a quench leaves more disorder than a real glass has, and the composition may really crystallise or unmix.", "cell": "Number 5 of 6. One cell's values scatter about the glass's.", "atoms_in_the_cell": {"As": 10, "S": 14, "Se": 76}, "structure": {"method": "A learned potential's quench, last relaxed in r²SCAN+rVV10 by our DFT code.", "cubic_cell_side_angstrom": 14.345, "positions_angstrom": {"As": [[10.42, 13.74, 10.19], [11.96, 10.41, 5.53], [4.24, 6.65, 7.17], [12.29, 13.79, 5.13], [6.94, 0.02, 6.27], [9.19, 8.44, 6.55], [4.07, 5.37, 10.25], [9.59, 5.53, 0.3], [12.35, 7.53, 0.41], [3.23, 1.51, 3.94]], "S": [[1.59, 7.29, 0.99], [5.63, 13.46, 12.1], [12.83, 6.71, 5.16], [13.96, 6.61, 11.69], [0.15, 7.3, 6.16], [2.07, 4.25, 9.97], [7.38, 12.44, 5.21], [4.14, 2.62, 2.17], [1.42, 9.18, 1.74], [1.35, 2.74, 4.17], [9.02, 7.92, 10.02], [10.55, 1.06, 3.08], [2.68, 7.8, 8.51], [8.18, 14.19, 0.54]], "Se": [[7.69, 6.51, 11.22], [4.3, 10.3, 0.18], [12.12, 9.56, 1.72], [14.29, 4.35, 0.39], [3.07, 6.58, 12.11], [13.59, 3.12, 11.48], [3.56, 9.65, 9.22], [3.84, 10.77, 7.06], [9.26, 0.35, 6.93], [12.16, 7.92, 8.77], [7.84, 6.7, 1.46], [9.42, 9.83, 10.99], [3.37, 6.36, 1.97], [4.96, 6.79, 13.49], [9.98, 0.48, 12.29], [6.26, 7.61, 8.09], [2.72, 0.64, 11.88], [7.87, 9.8, 3.37], [3.92, 13.01, 7.65], [1.72, 3.86, 7.85], [7.78, 11.26, 10.06], [14.04, 13.86, 3.43], [9.51, 12.57, 1.15], [2.68, 6.02, 4.17], [12.59, 3.13, 5.47], [6.03, 12.66, 3.47], [8.45, 10.44, 1.21], [6.95, 9.4, 6.71], [10.57, 2.98, 4.06], [13.98, 9.08, 3.07], [13.29, 6.06, 9.59], [1.4, 0.55, 9.95], [3.19, 2.01, 7.47], [10.34, 10.42, 7.36], [8.73, 0.81, 9.18], [2.56, 13.27, 1.68], [7.01, 5.42, 5.75], [13.01, 11.81, 12.0], [5.28, 1.03, 1.22], [1.5, 1.11, 13.8], [2.85, 11.34, 12.88], [3.88, 7.85, 5.14], [7.04, 11.87, 12.3], [4.49, 10.85, 3.66], [7.48, 1.08, 2.28], [1.26, 12.17, 0.02], [9.17, 4.58, 8.45], [11.45, 1.9, 0.87], [10.94, 12.11, 4.11], [5.57, 2.1, 10.27], [7.5, 3.89, 3.9], [13.9, 8.96, 7.56], [6.42, 4.94, 2.13], [8.95, 4.56, 10.76], [11.94, 2.88, 9.8], [13.33, 11.94, 9.62], [5.66, 9.02, 13.16], [12.33, 3.93, 13.34], [5.06, 3.84, 11.83], [12.32, 0.64, 9.28], [0.47, 8.59, 11.75], [11.92, 0.22, 13.73], [1.72, 3.54, 13.56], [13.49, 12.07, 6.41], [2.45, 12.02, 3.68], [12.62, 9.55, 12.2], [10.26, 7.56, 13.55], [11.5, 5.69, 1.81], [4.42, 2.78, 5.64], [14.3, 1.74, 2.74], [6.89, 1.04, 11.88], [6.09, 13.65, 8.46], [11.89, 5.1, 6.45], [9.71, 8.49, 4.18], [7.06, 3.9, 7.52], [1.25, 12.57, 9.51]]}}, "density": {"method": "The volume that VASP's r²SCAN+rVV10 gave after the learned potential's quench.", "known_error": "It was about 4% under the measured density in 32 chalcogenide glasses and films.", "g_per_cm3": 4.05}, "thermal_conductivity": {"method": "Calculated by the harmonic theory of Allen and Feldman, in r²SCAN+rVV10 without spin, by our plane-wave PAW DFT code. That relaxed the cell's atoms again at its volume, to 0.003 eV/Å, and found its force constants by perturbation theory, at 300 eV and Γ. They were interpolated to 4×4×4 wavevectors, with the long-ranged forces of the Born charges. A mode's diffusivity sums its couplings to the others by the heat flux, and we gave that sum's delta function a Gaussian's standard deviation of 0.36 meV, which is four spacings of the lower half of the modes. The modes have Bose–Einstein statistics, and the structure is frozen at every temperature. Anharmonicity, the long free paths of sound waves, any electrons' heat and a film's interfaces are left out.", "known_error": "It usually reads low, and it failed its check on changes. For about 35 chalcogenide glasses and films at room temperature, it gave a median of about 0.75 of the measured value, and 0.6 to 1.15 for eight in ten. Most bulk selenides read about 0.7, as did Ge₂Sb₂Te₅, the best-measured film, while one laboratory's films and two Te-rich glasses mostly read high. It followed the changes among bulk Ge–Ga–Se glasses, but among like tellurides it did worse than assuming none. Other temperatures are unchecked, and many such glasses soften or crystallise below 600 K.", "at_300_k_w_per_m_k": 0.143, "along_x_y_and_z_at_300_k_w_per_m_k": [0.141, 0.16, 0.129], "by_temperature_w_per_m_k": {"100 K": 0.133, "150 K": 0.139, "200 K": 0.141, "250 K": 0.143, "300 K": 0.143, "400 K": 0.144, "500 K": 0.144, "600 K": 0.144}}, "dielectric_response": {"method": "Perturbation theory in r²SCAN+rVV10 by our DFT code, on one shifted k-point, with the ions' part from the harmonic modes at Γ. One soft mode can dominate that part in a cell.", "known_error": "These weren't checked against measurements, and defect levels in a quenched cell's gap can inflate them. In 99 chalcogenide cells the electronic constant was a median 6% above that of a method in VASP, and the static one 9%.", "electronic_dielectric_constant": 7.59, "static_dielectric_constant": 9.96, "mean_born_charges_e": {"As": 1.62, "S": -0.48, "Se": -0.12}}, "run_times": ["r²SCAN+rVV10 relaxation, perturbation theory with a field and Allen–Feldman sums in our DFT code (100 atoms): 1,101 s on 16 vCPUs (AMD EPYC)."]}